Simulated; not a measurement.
{"formula": "Ca3ScZn4", "space_group": "P4/mmm", "property": "electric field gradients and quadrupole couplings", "method": {"name": "r²SCAN", "program": "dft", "known_error": "In our tests on 74 crystals, 83 quadrupole couplings of various elements lay typically 10% from the measured ones, and within 25% four times in five, though small ones can be far off."}, "notes": ["The gradients are for atoms at rest. Vzz is the tensor's principal value of largest size. A coupling is the size of eQVzz/h, for the isotope's tabulated quadrupole moment Q (Stone, IAEA, INDC(NDS)-0833, 2021). A site's number counts its element's sites in the structure's order."], "structure": {"cell": {"a": 3.55, "c": 14.378}, "sites": [["Ca", "1a", 0, 0, 0], ["Ca", "2g", 0, 0, 0.2608], ["Sc", "1b", 0, 0, 0.5], ["Zn", "2h", 0.5, 0.5, 0.1282], ["Zn", "2h", 0.5, 0.5, 0.4003]], "relaxed_in": "r²SCAN", "starting_structure": "a calculated one from the Alexandria database"}, "values": {"sites": {"Ca1": {"Vzz_1e21_V_per_m2": null}, "Ca2": {"Vzz_1e21_V_per_m2": -0.89, "asymmetry": 0.0, "isotope": "43Ca", "quadrupole_coupling_size_MHz": 0.883, "highest_NQR_line_MHz": 0.189}, "Sc": {"Vzz_1e21_V_per_m2": 2.39, "asymmetry": 0.0, "Vzz_axis": "along c", "isotope": "45Sc", "quadrupole_coupling_size_MHz": 12.7, "highest_NQR_line_MHz": 2.72}, "Zn1": {"Vzz_1e21_V_per_m2": null}, "Zn2": {"Vzz_1e21_V_per_m2": -0.29, "asymmetry": 0.0, "isotope": "67Zn", "quadrupole_coupling_size_MHz": 0.866, "highest_NQR_line_MHz": 0.26}}}, "ground_state": {"method": "r²SCAN", "program": "dft", "energy_above_hull_meV_per_atom": 26, "magnetic_order": "none"}, "notes_on_the_results": {"notes": ["In 10²¹ V/m², Vzz comes out as −0.09 (asymmetry 0.00) at Ca1 and −0.12 (asymmetry 0.00) at Zn1. That isn't given as a value, since it changes much with the k-points.", "At Ca2 and Zn2, a coarser mesh of k-points may change the gradient by up to a quarter, or by 0.04 × 10²¹ V/m² where it is small."]}, "run_times": {"this_property": ["r²SCAN single point with electric field gradients (8 atoms, 2,048 k-points): 12 s on 16 vCPUs (AMD EPYC).", "r²SCAN single point with electric field gradients (8 atoms, 972 k-points): 29 s on 4 vCPUs (AMD EPYC).", "Together these used 5.1 vCPU-minutes."]}}